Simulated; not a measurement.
{"series": "Decomposition of Ta(L)3 in the gas", "what_changes": "the ligand L", "about": "These values are gathered from the members' own records, and the series may have further members that aren't given here. A pair of members is compared in the methods that have both. The methods disagree on it if two put it in opposite orders, each by more than any stated margin, and it's otherwise too close to tell if one is within that margin. Signs are counted likewise. A percentage is null where the mean size is within the margin. Agreement between methods doesn't show that they're right.", "quantities": [{"quantity": "log10 of the forward rate per second of the first step of decomposition, or of a ceiling on it, at 300 °C", "methods_and_checks": ["Single points in Gaussian bases in the DFT code, on PBE0-D3(BJ) structures, for the single steps that a search with the learned potential OrbMol-v2 found likeliest. Saddles have transition-state theory's rates, and bonds that break without one a ceiling, from rejoining at every collision. The rates are for 10 Pa of the vapour in 100 Pa of N2, and are forward ones alone, so less is lost where the products rejoin. Surfaces, chains and routes of several steps aren't counted, and can be far faster. Against 5 measured rates of silanes' and aluminium alkyls' eliminations at high pressure, the rates were off by a mean factor of 18.1 in ωB97M-V, 19.8 in PBE0-D3(BJ) and 86.0 in r²SCAN-D4. As free-energy barriers, in ωB97M-V, 8 differences between them of over 0.2 eV (0.68 on average) were 29% off, and 100% had the right sign. So ωB97M-V missed our pass mark (tenfold, with differences under 50% off and 85% right in sign). No transition metal's rate was checked, nor the slowing at low pressure."], "members": [{"member": "TaCl3", "note": "In ωB97M-V at 300 °C the fastest is TaCl3 → TaCl2 + Cl, which has only a ceiling. It's for single molecules, with no oligomer counted. Its own record has doubts.", "ωB97M-V": -28.8, "PBE0-D3(BJ)": -27.2, "r²SCAN-D4": -28.5, "ωB97M(2)": -27.9, "CCSD(T)": -27.9}, {"member": "TaF3", "note": "In ωB97M-V at 300 °C the fastest is TaF3 → TaF2 + F, which has only a ceiling. It's for single molecules, with no oligomer counted. Its own record has doubts.", "ωB97M-V": -43.4, "PBE0-D3(BJ)": -40.3, "r²SCAN-D4": -41.8, "ωB97M(2)": -42.6, "CCSD(T)": -43.3}, {"member": "TaI3", "note": "In ωB97M-V at 300 °C the fastest is TaI3 → TaI2 + I, which has only a ceiling. It's for single molecules, with no oligomer counted. Its own record has doubts.", "ωB97M-V": -14.5, "PBE0-D3(BJ)": -15.3, "r²SCAN-D4": -15.6, "ωB97M(2)": -15.6, "CCSD(T)": -15.3}], "agreement": {"margin": 0.5, "all methods": {"on_each_member's_sign": {"agree": 3, "disagree": 0}, "on_each_pair's_order": {"agree": 3, "disagree": 0}}, "PBE0-D3(BJ) against ωB97M-V": {"on_each_member's_sign": {"agree": 3, "disagree": 0}, "on_each_pair's_order": {"agree": 3, "disagree": 0}, "mean_difference": 1.3, "mean_absolute_difference_as_percent_of_the_mean_size": 6.3, "mean_absolute_difference_in_changes_between_members_as_percent_of_their_mean_size": 13.5}, "r²SCAN-D4 against ωB97M-V": {"on_each_member's_sign": {"agree": 3, "disagree": 0}, "on_each_pair's_order": {"agree": 3, "disagree": 0}, "mean_difference": 0.267, "mean_absolute_difference_as_percent_of_the_mean_size": 3.5, "mean_absolute_difference_in_changes_between_members_as_percent_of_their_mean_size": 9.3}, "ωB97M(2) against ωB97M-V": {"on_each_member's_sign": {"agree": 3, "disagree": 0}, "on_each_pair's_order": {"agree": 3, "disagree": 0}, "mean_difference": 0.2, "mean_absolute_difference_as_percent_of_the_mean_size": 3.2, "mean_absolute_difference_in_changes_between_members_as_percent_of_their_mean_size": 6.9}, "CCSD(T) against ωB97M-V": {"on_each_member's_sign": {"agree": 3, "disagree": 0}, "on_each_pair's_order": {"agree": 3, "disagree": 0}, "mean_difference": 0.0667, "mean_absolute_difference_as_percent_of_the_mean_size": 2.1, "mean_absolute_difference_in_changes_between_members_as_percent_of_their_mean_size": 5.9}}}]}